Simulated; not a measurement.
{"formula": "Hf2MoRu5B2", "space_group": "P4/mbm", "property": "optical response and colour of a metal", "method": {"name": "r²SCAN", "program": "dft", "known_error": "In our tests on 21 metals, its reflectance near 633 nm missed the measured one by 4 percentage points in the median, but by 19 to 28 in copper, TiN and AuAl₂, and in an earlier test by 38 in VN."}, "notes": ["The spectrum is that of independent particles, without local fields or spin–orbit coupling. The free electrons' damping isn't calculated, but taken as 0.1 eV. The transitions between bands are smeared by 0.1 eV, and their lifetimes, which would smooth peaks and dips, are left out.", "A reflectance is a flat surface's at normal incidence, and the colour is that of its mirror reflection in daylight. They and ε are means over polarisations. The film is free-standing and has that mean ε, and the sunlight is AM1.5G. The sphere is far smaller than the wavelength, and a value for a range is a mean over photon energy.", "The lowest plasmon is taken as the first energy at which ε₁ rises through zero with an ε₂ under 2, or under 5 if that zero is sharp. The strongest peak of energy loss can lie far higher. Over 8 eV ε₁ often grazes zero, so the plasmon can be many eV wide, and another zero could have counted. Its energy hasn't been tested against measurement."], "values": {"unscreened_plasma_energy_of_free_electrons_eV": 2.32, "least_unscreened_plasma_energy_over_polarisations_eV": 2.08, "polarisation_of_plasmon_and_onset": "along c", "lowest_plasmon_eV": 22.61, "interband_onset_eV": null, "reflectance_percent": {"450 nm": 56, "550 nm": 58, "633 nm": 59, "650 nm": 59}, "permittivity_at_633_nm": {"ε1": 16, "ε2": 36}, "interband_ε2": {"0.5 eV": 5.6, "0.75 eV": 9.0, "1 eV": 15, "1.25 eV": 26, "1.5 eV": 36, "2 eV": 36, "3 eV": 28, "5 eV": 13}, "colour_CIELAB": {"L*": 81, "a*": 0, "b*": 1, "C*": 1}, "sunlight_absorbed_by_an_opaque_piece_percent": 43, "daylight_through_a_10_nm_film_percent": 12, "width_of_hyperbolic_range_eV": 0.0, "absorption_of_a_small_sphere_in_water_um2_per_um3": {"400 to 700 nm": 7.3, "700 to 1350 nm": 1.7}, "mean_interband_ε2_from_800_to_2500_nm": 19}, "structure": {"cell": {"a": 9.38, "c": 3.061}, "sites": [["Hf", "4g", 0.176, 0.676, 0], ["Mo", "2a", 0, 0, 0], ["Ru", "2c", 0, 0.5, 0.5], ["Ru", "8j", 0.0708, 0.2162, 0.5], ["B", "4g", 0.3787, 0.8787, 0]], "relaxed_in": "r²SCAN", "starting_structure": "a calculated one from the Alexandria database"}, "ground_state": {"method": "r²SCAN", "program": "dft", "energy_above_hull_meV_per_atom": 0, "magnetic_order": "none"}, "notes_on_the_results": {"notes": ["The free electrons' plasma energy is 2.32 eV (2.1 across c and 2.7 along c). The plasmon is given for light polarised along c, where the crystal conducts best. That polarisation's ε₁ first rises through zero at 0.39 eV, but with an ε₂ of 15 that is too damped to count as a plasmon. The lowest zero that is sharp, or has little loss, is the plasmon at 22.61 eV.", "Up to 8 eV, the mean ε₂ of the transitions between bands has a local peak of 39 at 1.7 eV. For light polarised along c, the ε₂ of the transitions between bands is already over 1 at 0.3 eV, the lowest energy that is looked at, so no onset is given. A clear window, in which it stays under 1 just above the plasmon, is looked for only where the plasmon lies under 5 eV.", "At 633 nm, depending on the polarisation, it reflects 60% across c and 57% along c, a contrast of 2 points by the unrounded values.", "The absorption of a small sphere of it in water has no strong, clear peak between 0.5 and 5 eV, but rises to 41 μm² per μm³ by 5 eV. The sphere's plasmon needs ε₁ near −3.5 and a small ε₂.", "From 3.32 eV to 3.39 eV, ε₁ is negative for one polarisation and positive for another. But to count as hyperbolic it has to be larger in size than ε₂ in both, and no such range is 0.05 eV wide. Within that stretch it comes nearest at 3.37 eV, where ε is −0.76 + 26i across c and 1.0 + 30i along c."]}, "run_times": {"this_property": ["r²SCAN single point with independent-particle optics (20 atoms, 224 k-points, 112-point k-mesh for the optics, 318 bands, k·p interpolation between the k-points): 7.8 min on 4 vCPUs (Intel Xeon)."]}}